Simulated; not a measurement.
{"formula": "Mg2CdZnS4", "space_group": "I-42m", "property": "point defect", "of": {"defect": "N on S's site"}, "method": {"name": "r²SCAN supercell at one k-point, searched from several starting structures in PBEsol, corrected for its size, and set against HSE06's band edges", "program": "VASP 6.6.1, with our DFT code for the band edges and the permittivity, and pydefect 0.10.1 for the correction", "known_error": "Twenty-four acceptors' levels were 0.26 eV from measured ones on average, and mostly too deep, and localised holes were up to 0.8 eV too deep; formation energies were 0.5 eV off for Schottky and Frenkel pairs, nearly all in halides, and a like calculation of neutral oxygen vacancies was 0.8 eV off."}, "notes": ["Charges from +3 to −1 were calculated, in a supercell of 48 atoms whose images lie 10.6 Å apart. There, at one mean-value k-point, away from Γ, VASP relaxed 18 defect structures with PBEsol, and then, with r²SCAN, the best at each charge that the defect held. A relaxation stops, often at its first step in the second functional, once it is predicted to gain under 4 meV more in the first or 8 meV in the second, and that gain is counted. One that runs out of steps may have up to 50 meV left. The size correction (after Kumagai and Oba) uses a static permittivity of 7.4 to 7.5 by axis.", "N₂ is taken as no richer than at 1000 K and 1 bar, and all else is at 0 K.", "The remaining notes are on the crystal's structure and ground state.", "The gap in r²SCAN is typically 20 to 30% too narrow, by our tests."], "caution": "Some of these results are doubtful; see the notes after them.", "values": {"host_band_gap_eV": 3.46, "stable_charges": [2, 1, 0, -1], "transition_levels": [{"charges": "+2/+1", "above_valence_band_eV": 0.34, "below_conduction_band_eV": 3.12}, {"charges": "+1/0", "above_valence_band_eV": null, "below_conduction_band_eV": null}, {"charges": "0/-1", "above_valence_band_eV": 1.11, "below_conduction_band_eV": 2.35, "kind": "hole localised at the defect"}], "formation_energy_with_fermi_level_at_valence_band_top_eV": {"+3": 2.48, "+2": 2.12, "+1": 2.46, "0": 3.12, "-1": 4.22}, "formation_energy_with_fermi_level_in_mid_gap_eV": 2.49, "growth_for_these_energies": {"favours_the_defect": "most", "chemical_potentials_from_elements_at_0_K_eV": {"N": -1.03, "S": -1.62}, "in_equilibrium_with": ["the phases into which the crystal would decompose, in its place", "elemental Cd", "N₂ gas at 1000 K and 1 bar", "solid CdS from the Materials Project"]}, "unpaired_electrons": {"+2": 1, "+1": 0, "0": 1, "-1": 0}, "capture_of_a_carrier": {"charge_before": 0, "captures": "electron", "zero_phonon_line_eV": 2.35, "relaxation_energy_eV": 0.54, "mean_phonon_energy_meV": 40, "huang_rhys_factor": 13.5, "classical_barrier_to_nonradiative_capture_eV": 1.53, "emission_peak_if_radiative_eV": 1.81, "emission_width_at_300_K_eV": 0.43}}, "structure": {"cell": {"a": 5.669, "c": 11.184}, "sites": [["Mg", "4d", 0, 0.5, 0.25], ["Cd", "2a", 0, 0, 0], ["Zn", "2b", 0, 0, 0.5], ["S", "8i", 0.2348, 0.2348, 0.3748]], "relaxed_in": "r²SCAN", "starting_structure": "a calculated one from the Alexandria database"}, "ground_state": {"method": "r²SCAN", "program": "our DFT code", "energy_above_hull_meV_per_atom": 22, "magnetic_order": "none"}, "notes_on_the_results": {"notes": ["Aligned by the mean electrostatic potential, HSE06's valence-band top lies 0.44 eV below r²SCAN's, and its conduction-band bottom 0.11 eV above r²SCAN's, whose gap is 2.91 eV with the supercell's settings. Unless it is said below, a deep level stays put while those edges move, so its depth changes by that edge's shift.", "The level (+1/0) isn't settled, since if the localised hole comes out too deep, it comes out too near the valence band. The crossing (+1/−1) doesn't depend on that, and lies 0.88 eV above the valence-band top. At the level (0/−1) the hole is localised on a single N (one with 1 Cd, 2 Mg and 1 Zn neighbours). Its energy is taken from the orbital that it empties, in the distorted cell with that orbital filled, since r²SCAN would spread it out, and moves with the valence-band top from r²SCAN to HSE06.", "At a charge of −1, it has 1 Zn at 1.95 Å, 2 Mg at 2.02 Å and 1 Cd at 2.20 Å, where S had 1 Zn at 2.35 Å, 2 Mg at 2.45 Å and 1 Cd at 2.55 Å. At a charge of +1, it has 1 S at 1.82 Å, 1 Zn at 2.01 Å and 2 Mg at 2.09 Å, where S had 1 Zn at 2.35 Å, 2 Mg at 2.45 Å and 1 Cd at 2.55 Å (of which 1 Cd is now 4.21 Å away), and lies 1.1 Å off the site, and one S atom has moved 1.1 Å towards the defect's site. At a charge of +2, with one unpaired electron and 83% of the atoms' spin on one S and one N, it has 1 S at 1.68 Å, 1 Zn at 2.10 Å and 2 Mg at 2.17 to 2.21 Å, where S had 1 Zn at 2.35 Å, 2 Mg at 2.45 Å and 1 Cd at 2.55 Å (of which 1 Cd is now 4.33 Å away), and lies 1.1 Å off the site, and one S atom has moved 1.2 Å towards the defect's site. At a charge of 0 the defect has the localised hole. 63% of its orbital is on one N. The N's bond to Zn, of 1.95 Å, lengthens by 0.04 Å, its 2 bonds to Mg, of 2.02 Å, lengthen by 0.14 Å, and its bond to Cd, of 2.20 Å, lengthens by 0.06 Å.", "These energies put the crystal 22 meV per atom above its competing phases of other formulas, which is within the functional's error, so it is taken as level with them, which narrows the chemical potentials' range or fixes them.", "At a charge of 0 the defect can capture an electron from the conduction-band bottom, which frees 2.35 eV. The atoms then move, by 2.3 amu^½ Å in mass-weighted distance, and give 0.54 eV to phonons, so the emission peaks at 1.81 eV. Of that relaxation, 0.17 eV is the correction for the cell's size, mostly for the ions' polarisation beyond it. The motion and its forces are only those within the cell. By the forces that set off that motion, the phonons' mean energy is 40 meV, and so the Huang–Rhys factor is 14. That makes the band 0.34 eV wide at half its height in the cold, and 0.43 eV at 300 K. The two states' parabolas cross 1.5 eV up, which is the classical barrier to capture without light. Any error in HSE06's gap passes into these energies. Stiff modes rule the phonons' mean energy, so the Huang–Rhys factor is a lower bound. In our tests in GaN, this method's emission peaks were 0.15 to 0.9 eV too low.", "These numbers aren't settled, and are only for information. Counted from the valence-band top, the runs put the level (+1/0) at 0.66 eV.", "At a charge of +3, where it isn't stable, the last carriers may be the band's own, which only so small a cell holds near the defect. The size correction reaches 1.6 eV, so the energy at a charge of +3 is less sure. The level (+2/+1) lies inside r²SCAN's own valence band, and would leave the gap if it moved with that edge to HSE06's. The charge 0 is stable by only 0.22 eV, which is within this method's error, so it may not be stable at all. Only the nearest neighbours are listed, so longer bonds may be left out. HSE06 often makes so wide a gap too narrow, by a few tenths of an eV or, in the widest, by over 2 eV, so levels may lie further from one edge or both than is given, and one just inside the true gap may be missed. The edges' error also passes into the formation energies of charged states, and of those with a shallow or localised carrier."]}, "run_times": {"this_property": ["Our DFT code, r²SCAN single point (8 atoms, 75 k-points): 8 s on 4 vCPUs (AMD EPYC).", "Our DFT code, HSE06 single point (8 atoms, 75 k-points): 28 s on 16 vCPUs (AMD EPYC).", "Our DFT code, r²SCAN single point with band energies (8 atoms, 5×5×5 k-mesh, bands at 4 k-points): 10 s on 4 vCPUs (AMD EPYC).", "Our DFT code, r²SCAN DFPT Γ-point phonons, permittivity and Born charges with their ground state (8 atoms, 75 k-points, further k-points of its own for the field's response): 15 s on 16 vCPUs (AMD EPYC).", "pydefect, finite-size charge corrections, 26 runs: 2 to 4 s each on 4 vCPUs, summing to 69 s.", "Its runs, timed or not, include those on the perfect crystal, and any on an element, but not those behind its hull of competing phases."]}}